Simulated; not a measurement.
{"material": "amorphous Sc₀.₇In₀.₃O₁.₅ on GaN", "family": "amorphous insulators on GaN and silicon carbide", "design": {"channel": "GaN", "host": "Sc", "guest": "In", "share": 0.3, "nitrogen": 0}, "what": "one cell of amorphous Sc₀.₇In₀.₃O₁.₅", "formula": "In13Sc31O66", "method": "Quenched from the melt with the learned potential PET-MAD, which also gave the vibrations, and relaxed with its cell in r²SCAN (our DFT code). The gap with vibrations is from one snapshot, so its difference from the gap at rest is noisy. A gap is at Γ. It passes over one filled level for every 20 anions, and up to as many empty ones that are spread over fewer than ten atoms. Our DFT code is version 0.2.0, and VASP is version 6.6.1, in our patched build r10. PET-MAD gives forces in two ways, as the gradient of its energy and by a quicker direct prediction, which needn't agree with it. This cell was quenched with the gradient, and the glasses in the method's own check against measurements with the direct forces. The optical permittivity is from r²SCAN in VASP.", "check_against_measurements": {"summary": "Barriers for holes were compared with 18 photoemission values from three groups, mostly of simple oxides on GaN. A change of insulator within one group's values was 0.63 eV off, against 1.03 eV for predicting no change, but among the metal oxides alone it was hardly better than predicting no change. Barriers for electrons failed the same check (1.6 eV off, no better than no change), and oxynitrides, the interface's own dipole and the other properties are unchecked.", "properties": {"barrier for holes": {"bar": "missed, with an error in a change of 0.63 eV, where 0.5 was allowed and predicting no change gives 1.03", "least_change_taken_as_resolved": "0.65 eV"}}, "failed": {"barrier for electrons": "an error in a change of 1.63 eV, against a bar of 0.50 and 1.60 for predicting no change"}}, "known_limit": "Against 12 measured cases on GaN and SiC, ten of this method's conduction edges were within about 0.8 eV, as often high as low. MgO's was about 3 eV too low, and that of an oxide of Al and Ti 1.5 eV too high. So a change in the barrier for electrons between insulators was no better than predicting none.", "caveats": ["By our own rule, a cell is partly crystallised if its cations' strongest Bragg peak is over half a perfect crystal's. Glassy ones have 0.15 to 0.4 of it, and some lie between.", "The hybrid's gaps of these glasses can miss those of real films by about 2 eV either way. Silica's is 9.9 eV against a measured 8.9 (Afanas'ev and Stesmans, 2000), and MgO's barriers on GaN are 2.3 eV for holes and 0.1 for electrons, against a measured 1.2 and 2.8 (Supardan and colleagues, 2019)."], "quench_ps": 13.8, "partly_crystallised": false, "density_g_cm3": 4.478, "optical_permittivity_zz": 3.972, "gap_ev": {"r2scan": 3.511, "hse06": 4.524, "dielectric_dependent_pbe0": 5.282, "dielectric_dependent_pbe0_with_vibrations": 5.058}, "cations": {"In": {"anions_around": 5.385, "median_bond_angstrom": 2.136}, "Sc": {"anions_around": 5.645, "median_bond_angstrom": 2.096}}, "largest_force_left_ev_angstrom": 0.016, "structure_from_learned_potential": {"lattice_angstrom": [[11.327, 0.0, 0.0], [0.0, 11.327, 0.0], [0.0, 0.0, 11.327]], "sites_fractional": [["O", 0.5911, 0.9863, 0.4785], ["O", 0.0497, 0.8798, 0.9207], ["O", 0.4102, 0.991, 0.6556], ["Sc", 0.1078, 0.2682, 0.7006], ["O", 0.111, 0.44, 0.6247], ["In", 0.6615, 0.4653, 0.9337], ["O", 0.0415, 0.1232, 0.6145], ["O", 0.7516, 0.5491, 0.5351], ["O", 0.0906, 0.8835, 0.501], ["Sc", 0.7653, 0.6505, 0.3778], ["O", 0.4959, 0.3882, 0.9026], ["In", 0.1478, 0.5861, 0.378], ["O", 0.396, 0.7133, 0.8747], ["O", 0.1378, 0.6682, 0.8296], ["Sc", 0.3748, 0.3357, 0.2632], ["O", 0.2214, 0.7552, 0.0683], ["In", 0.5051, 0.2522, 0.0297], ["Sc", 0.0963, 0.3412, 0.2616], ["Sc", 0.1876, 0.5226, 0.7586], ["Sc", 0.9962, 0.996, 0.0507], ["Sc", 0.9077, 0.2339, 0.8873], ["O", 0.7876, 0.7404, 0.8491], ["O", 0.2829, 0.2638, 0.6302], ["Sc", 0.5774, 0.1468, 0.2986], ["O", 0.065, 0.5277, 0.2035], ["O", 0.4079, 0.8181, 0.4797], ["O", 0.4505, 0.2302, 0.4015], ["O", 0.5933, 0.7077, 0.376], ["O", 0.9223, 0.6371, 0.6803], ["O", 0.4945, 0.7718, 0.1571], ["O", 0.9316, 0.3073, 0.7245], ["Sc", 0.7134, 0.3729, 0.2039], ["O", 0.0756, 0.1534, 0.8465], ["O", 0.3564, 0.4847, 0.7199], ["O", 0.6798, 0.5059, 0.3133], ["O", 0.6547, 0.9872, 0.242], ["Sc", 0.5449, 0.6014, 0.2083], ["Sc", 0.9701, 0.7325, 0.836], ["Sc", 0.3718, 0.3144, 0.795], ["O", 0.5612, 0.8978, 0.8089], ["Sc", 0.444, 0.6392, 0.4706], ["O", 0.2562, 0.063, 0.4823], ["O", 0.5146, 0.4069, 0.1705], ["O", 0.8642, 0.0612, 0.175], ["O", 0.8987, 0.3502, 0.2145], ["Sc", 0.744, 0.9162, 0.8154], ["O", 0.3888, 0.6064, 0.2895], ["Sc", 0.5172, 0.8052, 0.9791], ["Sc", 0.7161, 0.0565, 0.0598], ["O", 0.5955, 0.6331, 0.0091], ["O", 0.7076, 0.8337, 0.6441], ["O", 0.356, 0.9298, 0.2614], ["O", 0.5886, 0.1108, 0.9237], ["Sc", 0.9661, 0.7731, 0.5466], ["In", 0.3195, 0.0338, 0.1181], ["O", 0.2323, 0.3172, 0.1527], ["Sc", 0.7339, 0.6575, 0.6845], ["Sc", 0.6493, 0.4025, 0.4788], ["In", 0.9331, 0.4806, 0.5709], ["O", 0.6985, 0.2638, 0.3553], ["O", 0.7688, 0.4917, 0.0766], ["O", 0.7788, 0.7312, 0.2172], ["Sc", 0.9454, 0.4705, 0.0839], ["Sc", 0.2405, 0.8038, 0.8963], ["O", 0.4832, 0.461, 0.4912], ["Sc", 0.0671, 0.7139, 0.1392], ["O", 0.6575, 0.2116, 0.1362], ["O", 0.1494, 0.0781, 0.0783], ["O", 0.0043, 0.3304, 0.9978], ["Sc", 0.7564, 0.9668, 0.5367], ["In", 0.265, 0.8941, 0.5627], ["O", 0.4288, 0.1707, 0.1789], ["O", 0.8546, 0.0599, 0.9362], ["In", 0.1747, 0.2439, 0.9892], ["O", 0.9749, 0.6176, 0.4447], ["O", 0.7451, 0.304, 0.8951], ["O", 0.9332, 0.8705, 0.7047], ["Sc", 0.3967, 0.1428, 0.5518], ["In", 0.3048, 0.4232, 0.5384], ["Sc", 0.8639, 0.2108, 0.5882], ["In", 0.7695, 0.7064, 0.0359], ["In", 0.8777, 0.1951, 0.3121], ["In", 0.6557, 0.2113, 0.7639], ["O", 0.763, 0.0697, 0.692], ["O", 0.1978, 0.3639, 0.8404], ["O", 0.3769, 0.934, 0.9701], ["Sc", 0.8301, 0.898, 0.2615], ["In", 0.5268, 0.8768, 0.3264], ["O", 0.9736, 0.8622, 0.1635], ["O", 0.7027, 0.2938, 0.6059], ["Sc", 0.4792, 0.5936, 0.7805], ["O", 0.9205, 0.3273, 0.4704], ["O", 0.481, 0.1944, 0.7181], ["O", 0.6921, 0.884, 0.0052], ["O", 0.2668, 0.6071, 0.5193], ["In", 0.0582, 0.9916, 0.7589], ["Sc", 0.0841, 0.0625, 0.4539], ["O", 0.0651, 0.1786, 0.3208], ["O", 0.6483, 0.5382, 0.7723], ["O", 0.159, 0.7401, 0.29], ["Sc", 0.529, 0.8627, 0.6235], ["O", 0.8338, 0.8267, 0.4333], ["O", 0.3487, 0.1844, 0.9281], ["Sc", 0.4438, 0.0376, 0.8314], ["Sc", 0.317, 0.7601, 0.2158], ["O", 0.8737, 0.0714, 0.4507], ["O", 0.9493, 0.6438, 0.0083], ["O", 0.5231, 0.6828, 0.6376], ["O", 0.2246, 0.404, 0.3705], ["O", 0.2158, 0.8994, 0.7415]]}, "structure_after_r2scan": {"lattice_angstrom": [[11.51, 0.16, -0.133], [0.16, 11.19, -0.016], [-0.133, -0.016, 11.353]], "sites_fractional": [["O", 0.5517, 0.0078, 0.5065], ["O", 0.0517, 0.8763, 0.9226], ["O", 0.394, 0.9827, 0.6792], ["Sc", 0.1154, 0.2761, 0.6943], ["O", 0.107, 0.4406, 0.6156], ["In", 0.6794, 0.455, 0.9181], ["O", 0.0423, 0.127, 0.6143], ["O", 0.7568, 0.567, 0.5306], ["O", 0.0835, 0.8811, 0.5039], ["Sc", 0.7559, 0.6618, 0.3744], ["O", 0.5082, 0.3893, 0.8999], ["In", 0.1556, 0.5867, 0.3963], ["O", 0.3902, 0.7088, 0.8621], ["O", 0.1383, 0.6586, 0.8197], ["Sc", 0.3661, 0.3337, 0.2592], ["O", 0.212, 0.7435, 0.0664], ["In", 0.504, 0.2573, 0.0331], ["Sc", 0.0956, 0.3449, 0.2596], ["Sc", 0.2083, 0.5332, 0.7234], ["Sc", 1.0, 0.9916, 0.0532], ["Sc", 0.9215, 0.2382, 0.8802], ["O", 0.7927, 0.7539, 0.8475], ["O", 0.2872, 0.261, 0.6271], ["Sc", 0.5724, 0.1561, 0.3027], ["O", 0.056, 0.5234, 0.2075], ["O", 0.403, 0.8169, 0.4978], ["O", 0.4348, 0.2379, 0.4067], ["O", 0.5824, 0.7145, 0.3772], ["O", 0.9165, 0.6448, 0.6818], ["O", 0.4797, 0.7253, 0.1325], ["O", 0.9358, 0.314, 0.7227], ["Sc", 0.7119, 0.3741, 0.2025], ["O", 0.0865, 0.16, 0.8424], ["O", 0.3795, 0.4764, 0.7128], ["O", 0.6824, 0.5082, 0.3126], ["O", 0.6572, 0.9903, 0.3091], ["Sc", 0.5313, 0.5875, 0.2326], ["Sc", 0.9733, 0.7271, 0.8377], ["Sc", 0.3755, 0.3147, 0.7921], ["O", 0.5743, 0.9017, 0.8191], ["Sc", 0.4469, 0.6385, 0.4887], ["O", 0.2555, 0.0527, 0.4846], ["O", 0.5063, 0.4055, 0.1772], ["O", 0.8604, 0.0681, 0.1687], ["O", 0.8914, 0.3488, 0.212], ["Sc", 0.7671, 0.9243, 0.7852], ["O", 0.3815, 0.6041, 0.3112], ["Sc", 0.5059, 0.7916, 0.969], ["Sc", 0.7318, 0.0763, 0.0359], ["O", 0.6065, 0.6427, 0.9442], ["O", 0.7065, 0.8437, 0.628], ["O", 0.3646, 0.9179, 0.2495], ["O", 0.5893, 0.1171, 0.924], ["Sc", 0.953, 0.7819, 0.5442], ["In", 0.3192, 0.0354, 0.1142], ["O", 0.2274, 0.3173, 0.1505], ["Sc", 0.7307, 0.6605, 0.6857], ["Sc", 0.6768, 0.4071, 0.4811], ["In", 0.9341, 0.4889, 0.5743], ["O", 0.6938, 0.266, 0.3546], ["O", 0.7585, 0.4951, 0.0736], ["O", 0.7804, 0.7168, 0.21], ["Sc", 0.9373, 0.4727, 0.0859], ["Sc", 0.2336, 0.7929, 0.8952], ["O", 0.5067, 0.4662, 0.4882], ["Sc", 0.0636, 0.7079, 0.1455], ["O", 0.6531, 0.2092, 0.1397], ["O", 0.1492, 0.0806, 0.0764], ["O", 0.0072, 0.3362, 0.9982], ["Sc", 0.733, 0.9771, 0.5042], ["In", 0.2557, 0.8874, 0.5739], ["O", 0.4281, 0.1689, 0.1803], ["O", 0.868, 0.057, 0.9194], ["In", 0.1779, 0.2524, 0.9824], ["O", 0.9867, 0.625, 0.4537], ["O", 0.7536, 0.2838, 0.9022], ["O", 0.9295, 0.8775, 0.7084], ["Sc", 0.4005, 0.1239, 0.5566], ["In", 0.3438, 0.3998, 0.5232], ["Sc", 0.8617, 0.2119, 0.5906], ["In", 0.7644, 0.7085, 0.0271], ["In", 0.8747, 0.1946, 0.3125], ["In", 0.6536, 0.2087, 0.7622], ["O", 0.7603, 0.0727, 0.6764], ["O", 0.2067, 0.3712, 0.8284], ["O", 0.3742, 0.9305, 0.9697], ["Sc", 0.8095, 0.8953, 0.2324], ["In", 0.5089, 0.8881, 0.3575], ["O", 0.9716, 0.8608, 0.1647], ["O", 0.7006, 0.2939, 0.6119], ["Sc", 0.4965, 0.5824, 0.7906], ["O", 0.88, 0.3438, 0.4736], ["O", 0.4818, 0.1869, 0.7179], ["O", 0.7144, 0.899, 0.0611], ["O", 0.2756, 0.5922, 0.5415], ["In", 0.0545, 0.9953, 0.7638], ["Sc", 0.0837, 0.0608, 0.4572], ["O", 0.0587, 0.1878, 0.3326], ["O", 0.6657, 0.5164, 0.7526], ["O", 0.1657, 0.7308, 0.291], ["Sc", 0.527, 0.8657, 0.6445], ["O", 0.8238, 0.8328, 0.4212], ["O", 0.3525, 0.1896, 0.9336], ["Sc", 0.4469, 0.0379, 0.8415], ["Sc", 0.3164, 0.7482, 0.2084], ["O", 0.8687, 0.0783, 0.4557], ["O", 0.9458, 0.6415, 0.0068], ["O", 0.5358, 0.6836, 0.6506], ["O", 0.2276, 0.4044, 0.3703], ["O", 0.1998, 0.8876, 0.7433]]}, "run_times": ["r²SCAN and HSE06 on the channel's crystal in our DFT code (4 atoms): 11 s on 16 vCPUs (Intel Xeon).", "melt and quench of the insulator on the channel with PET-MAD, 10 runs (292 atoms): 1,106 to 3,552 s each on 16 vCPUs (AMD EPYC).", "r²SCAN relaxation of the stack in our DFT code, 10 runs (382 atoms): 344 to 831 s each on 16 vCPUs (AMD EPYC).", "melt, quench and vibrations of the glass with PET-MAD, on its energy's gradient, 6 runs (110 atoms): 3,779 to 4,012 s each on 4 vCPUs (AMD EPYC).", "r²SCAN relaxation of the glass in our DFT code, 6 runs (110 atoms): 119 to 626 s each on 16 vCPUs (AMD EPYC, Intel Xeon).", "levels of the glass in our DFT code, once with HSE06 and twice with dielectric-dependent PBE0, 6 runs (110 atoms): 227 to 1,160 s each on 16 vCPUs (AMD EPYC, Intel Xeon)."]}